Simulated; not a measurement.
{"formula": "Y2Pd2Pt4B", "space_group": "I4/mmm", "property": "electric field gradients and quadrupole couplings", "method": {"name": "r²SCAN", "program": "our DFT code", "known_error": "These runs use's own PAW data, which differ from the ground state's."}, "notes": ["The gradients are for atoms at rest. Vzz is the tensor's principal value of largest size. A coupling is the size of eQVzz/h, for the isotope's tabulated quadrupole moment Q (Stone, IAEA, INDC(NDS)-0833, 2021).", "Spin–orbit coupling is left out, which can move the gradients at and beside Pt. In our tests it moved some heavy elements' by next to nothing, and Bi's in Bi₂Se₃ by over half.", "We haven't compared a gradient at Pt with measurement, so the known error doesn't cover it."], "caution": "Some of these results are doubtful; see the notes after them.", "structure": {"cell": {"a": 5.849, "c": 8.558}, "sites": [["Y", "4d", 0, 0.5, 0.25], ["Pd", "4e", 0, 0, 0.2599], ["Pt", "8h", 0.2553, 0.2553, 0], ["B", "2a", 0, 0, 0]], "relaxed_in": "r²SCAN", "starting_structure": "a calculated one from the Alexandria database"}, "values": {"sites": {"Y": {"Vzz_1e21_V_per_m2": -3.8, "asymmetry": 0.0}, "Pd": {"Vzz_1e21_V_per_m2": -7.71, "asymmetry": 0.0, "isotope": "105Pd", "quadrupole_coupling_size_MHz": 123, "highest_NQR_line_MHz": 36.9}, "Pt": {"Vzz_1e21_V_per_m2": -11.6, "asymmetry": 0.97}, "B": {"Vzz_1e21_V_per_m2": 0.82, "asymmetry": 0.0, "isotope": "11B", "quadrupole_coupling_size_MHz": 0.805, "highest_NQR_line_MHz": 0.402}}}, "ground_state": {"method": "r²SCAN", "program": "our DFT code", "energy_above_hull_meV_per_atom": 0, "magnetic_order": "none"}, "notes_on_the_results": {"notes": ["By Löwdin's projections in our DFT code, Pt's d orbitals hold 8.98 electrons, and dxy + dx²−y² − (dxz + dyz)/2 − dz² is +0.20, with z along the axis of Vzz. These counts move charge from anions to cations, so they compare only between sites with like neighbours, and to about 0.03 electron. A positive imbalance makes Vzz more positive, but uneven p orbitals, which aren't counted, often outweigh it.", "The gradient at Pd and Pt is what is left of large parts that cancel. In our repeats of gradients over 0.3 × 10²¹ V/m² that passed our other checks, our DFT code's and VASP's sizes differed by over a quarter at 3 of 36 sites of Pd.", "At Y, Pd and B, a coarser mesh of k-points may change the gradient by up to a quarter, or by 0.04 × 10²¹ V/m² where it is small.", "Where the asymmetry is near 1, Vzz's sign and axis say little."]}, "run_times": {"this_property": ["Our DFT code, r²SCAN single point with electric field gradients (9 atoms, 14×14×14 k-mesh): 1.9 min on 4 vCPUs (Intel Xeon).", "Our DFT code, r²SCAN single point with electric field gradients on a coarser k-mesh as a check (9 atoms, 11×11×11 k-mesh): 61 s on 4 vCPUs (Intel Xeon).", "Our DFT code, r²SCAN single point (9 atoms, 600 k-points): 14 s on 4 vCPUs (AMD EPYC).", "Together these used 13 vCPU-minutes."]}}